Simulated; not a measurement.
{"formula": "Rb2Y2HfSe6", "space_group": "C2/m", "property": "spin–orbit splittings at the band edges", "method": {"name": "r²SCAN with spin–orbit coupling", "program": "dft", "known_error": "In our tests on 11 semiconductors with no atom heavier than tellurium, r²SCAN's split-off energies were typically 5% under the measured ones (in Carrier and Wei, arXiv:cond-mat/0403409), while its gaps are usually too narrow, and its spin splittings have had only one test against measurement (Sakano et al., arXiv:1205.3005)."}, "notes": ["The bands, and so the gap, were made self-consistent with spin–orbit coupling, with no atom moved.", "The crystal has an inversion, which with time reversal keeps every level twofold, so no band's spins are split.", "Coordinates of k are in the reciprocal axes of the conventional cell.", "The remaining notes are on the crystal's structure and ground state.", "The gap in r²SCAN+rVV10 is typically 20 to 30% too narrow, by our tests.", "With spin–orbit coupling a gap in r²SCAN+rVV10 is usually too narrow, so it needn't be nearer the real one than the gap without."], "caution": "Some of these results are doubtful; see the notes after them.", "structure": {"cell": {"a": 7.023, "b": 12.097, "c": 8.408, "beta": 106.8}, "sites": [["Rb", "4g", 0, 0.1716, 0], ["Y", "4h", 0, 0.3331, 0.5], ["Hf", "2c", 0, 0, 0.5], ["Se", "4i", 0.2492, 0, 0.3086], ["Se", "8j", 0.2256, 0.1571, 0.6928]], "relaxed_in": "r²SCAN+rVV10", "starting_structure": "a calculated one from the Alexandria database"}, "values": {"r²SCAN_gap_without_the_coupling_eV": 1.96, "r²SCAN_gap_with_the_coupling_eV": 1.81, "valence_top_at": "Γ", "conduction_bottom_at": "zone-boundary point k = (0, 1, 0)", "valence_spin_splitting_meV": 0, "valence_spin_splitting_coefficient_α_eV_Å": 0, "conduction_spin_splitting_meV": 0, "conduction_spin_splitting_coefficient_α_eV_Å": 0}, "ground_state": {"method": "r²SCAN+rVV10", "program": "dft", "energy_above_hull_meV_per_atom": 3, "magnetic_order": "none"}, "notes_on_the_results": {"notes": ["Without the coupling, the valence edge at Γ has three levels within 546 meV. With it, the second pair of levels there lies 225 meV lower than the first, and the third 778 meV lower. The closest fit to one threefold level has a split-off energy of 441 meV. That doesn't count as a value, since levels so far apart may be unrelated, and fit by chance.", "Without the coupling, the conduction edge isn't a threefold level that lies clear of the other bands, so it gets no split-off energy."]}, "run_times": {"this_property": ["r²SCAN single point, 2 runs (11 atoms): 9 s (30 k-points) and 44 s (108 k-points) on 4 vCPUs (Intel Xeon).", "r²SCAN single point with band energies (11 atoms, 30 k-points, bands at 77 k-points): 9 s on 16 vCPUs (Intel Xeon).", "r²SCAN single point with band energies (11 atoms, 30 k-points, bands at 10 k-points): 14 s on 4 vCPUs (Intel Xeon).", "r²SCAN+SOC single point with band energies (11 atoms, 30 k-points, with a search for the band edges over many further k-points): 74 s on 16 vCPUs (Intel Xeon).", "Together these used 27 vCPU-minutes."]}}